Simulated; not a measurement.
{"formula": "C8H5CrNO3", "space_group": "P2_1/c", "property": "relaxed structure and formation energy", "method": {"name": "r²SCAN+rVV10", "program": "dft", "known_error": "On molecular and organic crystals with hydrogen in our tests, none with a Hubbard U, it put 14 formation energies 0.1 eV per atom below their measured enthalpies, and made volumes 5% too small, on average. Its competing phases and elements may have used any of our builds. Put on one zero, their energies agreed within 0.13 meV per atom in nine of ten, but about one magnetic run in fifty ended in another state."}, "notes": ["The hull is built from a list of measured and predicted phases of these elements, in the same method. Most of those were relaxed by a learned potential and then loosely by DFT, which in a few left the potential's cell as it was.", "In our tests the cohesive energies of 22 transition metals missed by 0.4 eV per atom on average, and a compound carries its elements' errors in proportion.", "The formation energy leaves out zero-point energy, which matters with so much hydrogen.", "The cohesive energy is relative to free atoms, and not to free molecules.", "An organic compound can lie far above the hull and still keep, since its bonds change only over high barriers.", "The groups are judged by their atoms' distances, and leave out bonds to metals.", "A label such as H1 counts that element's sites, in the structure's order.", "Our list of phases has no other structure of this formula, so none was compared.", "In a crystal of molecules, the gap in r²SCAN+rVV10 was typically 35 to 45% narrower than by G₀W₀ in our tests."], "structure": {"cell": {"a": 10.511, "b": 7.438, "c": 10.774, "beta": 112.47}, "sites": [["N", "4e", 0.1529, 0.2294, 0.2518], ["H", "4e", 0.0145, 0.5406, 0.3949], ["H", "4e", 0.0303, 0.6262, 0.8189], ["H", "4e", 0.2382, 0.0161, 0.091], ["H", "4e", 0.3434, 0.1043, 0.3436], ["H", "4e", 0.4017, 0.253, 0.5657], ["Cr", "4e", 0.261, 0.0144, 0.8207], ["C", "4e", 0.0633, 0.1492, 0.7685], ["C", "4e", 0.0882, 0.0574, 0.8894], ["C", "4e", 0.1833, 0.6119, 0.1644], ["C", "4e", 0.213, 0.0901, 0.9985], ["C", "4e", 0.2722, 0.1984, 0.359], ["C", "4e", 0.305, 0.2177, 0.9847], ["C", "4e", 0.3318, 0.6915, 0.4133], ["C", "4e", 0.4163, 0.0354, 0.7846], ["O", "4e", 0.1321, 0.6891, 0.0642], ["O", "4e", 0.3782, 0.6802, 0.9749], ["O", "4e", 0.4852, 0.5492, 0.7386]], "relaxed_in": "r²SCAN+rVV10", "before_relaxation": {"source": "a measured one from the Crystallography Open Database", "space_group": "P2_1/c", "cell": {"a": 10.752, "b": 7.652, "c": 11.11, "beta": 111.8}, "sites": [["N", "4e", 0.1539, 0.2248, 0.2506], ["H", "4e", 0.011, 0.516, 0.385], ["H", "4e", 0.015, 0.63, 0.82], ["H", "4e", 0.236, 0.018, 0.073], ["H", "4e", 0.344, 0.122, 0.332], ["H", "4e", 0.393, 0.246, 0.553], ["Cr", "4e", 0.2574, 0.0261, 0.8157], ["C", "4e", 0.0681, 0.1561, 0.7696], ["C", "4e", 0.0918, 0.0677, 0.8839], ["C", "4e", 0.1825, 0.5975, 0.1617], ["C", "4e", 0.2129, 0.1, 0.9879], ["C", "4e", 0.27, 0.1953, 0.3551], ["C", "4e", 0.3015, 0.2192, 0.9745], ["C", "4e", 0.3225, 0.6785, 0.4], ["C", "4e", 0.4117, 0.0442, 0.7822], ["O", "4e", 0.1353, 0.6745, 0.067], ["O", "4e", 0.3656, 0.6926, 0.9553], ["O", "4e", 0.4924, 0.5527, 0.7408]]}}, "values": {"formation_energy_eV_per_atom": -0.261, "energy_above_hull_meV_per_atom": 422, "cohesive_energy_eV_per_atom": 5.29, "band_gap_eV": 3.01, "gap_is_direct": true, "least_direct_gap_eV": 3.01, "density_g_per_cm3": 1.84, "volume_Å3_per_atom": 10.81, "magnetic_order": "none", "covalent_groups_of_non_metals_per_formula_unit": {"C5H5N": 1, "CO": 3}, "dimensions_of_bonding": 0, "is_polar": false, "nearest_neighbours_Å": {"H–C": 1.08, "C–O": 1.16, "N–C": 1.36, "Cr–C": 1.82}, "neighbours": {"N": "2 C at 1.36 and 1.37 Å (117° apart) and 1 Cr at 2.20 Å", "H1, H2, H3, H4 and H5": "1 C at 1.08 Å", "Cr": "8 C (3 at 1.82 to 1.83 and 5 at 2.17 to 2.24 Å) and 1 N at 2.20 Å", "C1 and C5": "1 H at 1.08 Å, 1 N at 1.36 to 1.37 Å, 1 C at 1.40 to 1.41 Å (N–C–C 123°) and 1 Cr at 2.17 to 2.18 Å", "C2, C4 and C6": "1 H at 1.08 Å, 2 C at 1.40 to 1.41 Å (C–C–C 118 to 119°) and 1 Cr at 2.23 to 2.24 Å", "C3, C7 and C8": "1 O at 1.16 Å and 1 Cr at 1.82 to 1.83 Å (O–C–Cr 178 to 180°)", "O1, O2 and O3": "1 C at 1.16 Å"}, "lowest_mixture_of_other_formulas": [{"formula": "C", "share_of_atoms": 0.431}, {"formula": "CrO(OH)", "space_group": "Pmn2_1", "share_of_atoms": 0.222, "formation_energy_eV_per_atom": -1.982, "structure_is_from": "the Materials Project"}, {"formula": "NH3·H2O", "space_group": "Pbca", "share_of_atoms": 0.194, "formation_energy_eV_per_atom": -0.675}, {"formula": "NH4CH2O2N", "space_group": "Ibam", "share_of_atoms": 0.153, "formation_energy_eV_per_atom": -0.731, "structure_is_from": "the Materials Project"}], "energy_above_that_mixture_meV_per_atom": 422}, "measured": ["Measured at 293 K: a = 10.752 Å, b = 7.652 Å, c = 11.110 Å and β = 111.80° (Draper et al., Acta Crystallographica C, 1994; COD 2010172). The relaxed volume is 8.3% smaller. In the measured cell, the relaxed fractional coordinates put every atom within 0.23 Å of its measured place."], "notes_on_the_results": {"notes": ["DFT reaches this structure both by itself and after a learned potential has taken the relaxation's first steps. No distortion of lower symmetry was looked for, except any that an order of spins or orbitals brings, so the crystal may be unstable against one.", "Its volume ends 8% smaller than in the measured structure from which it began. The calculation leaves out thermal and zero-point expansion.", "The strongest bonds, judged by their lengths, form separate CrC₈O₃NH₅ groups, and the shortest contact between those is N–H at 2.33 Å. Between atoms other than H it is O–O at 3.09 Å.", "The formation energy is relative to N₂ molecules, H₂ molecules, antiferromagnetic bcc Cr, graphite and O₂ molecules.", "No moments survive from a start with parallel spins.", "The band gap is direct, at Γ."]}, "run_times": {"relaxation_and_ground_state": ["The learned potential PET-OMat, first guess at the structure, which DFT may not use (72 atoms): 21 s on 4 vCPUs (AMD EPYC).", "r²SCAN+rVV10 single point, 2 runs (72 atoms, spin-polarised): 20 s (12 k-points) and 20 s (18 k-points) on 16 vCPUs.", "r²SCAN+rVV10 relaxation, 5 runs (72 atoms): from 13 s (18 k-points, 2 steps) to 60 s (12 k-points, 14 steps) on 16 vCPUs (Intel Xeon), summing to 2.5 min.", "r²SCAN+rVV10 single point with band energies, 2 runs (72 atoms, 18 k-points): 25 s (bands at 27 k-points) and 39 s (bands at 59 k-points) on 16 vCPUs (Intel Xeon).", "Together these used 69 vCPU-minutes."]}}